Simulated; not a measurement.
{"material": "amorphous Al₀.₉B₀.₁O₁.₅ on GaN", "family": "amorphous insulators on GaN and silicon carbide", "design": {"channel": "GaN", "host": "Al", "guest": "B", "share": 0.1, "nitrogen": 0}, "what": "one cell of amorphous Al₀.₉B₀.₁O₁.₅", "formula": "Al45B5O75", "method": "Quenched from the melt with the learned potential PET-MAD, which also gave the vibrations, and relaxed with its cell in r²SCAN (our DFT code). The gap with vibrations is from one snapshot, so its difference from the gap at rest is noisy. A gap is at Γ. It passes over one filled level for every 20 anions, and up to as many empty ones that are spread over fewer than ten atoms. Our DFT code is version 0.2.0, and VASP is version 6.6.1, in our patched build r10. PET-MAD gives forces in two ways, as the gradient of its energy and by a quicker direct prediction, which needn't agree with it. This cell was quenched with the gradient, and the glasses in the method's own check against measurements with the direct forces. The optical permittivity is from r²SCAN in VASP.", "check_against_measurements": {"summary": "Barriers for holes were compared with 18 photoemission values from three groups, mostly of simple oxides on GaN. A change of insulator within one group's values was 0.63 eV off, against 1.03 eV for predicting no change, but among the metal oxides alone it was hardly better than predicting no change. Barriers for electrons failed the same check (1.6 eV off, no better than no change), and oxynitrides, the interface's own dipole and the other properties are unchecked.", "properties": {"barrier for holes": {"bar": "missed, with an error in a change of 0.63 eV, where 0.5 was allowed and predicting no change gives 1.03", "least_change_taken_as_resolved": "0.65 eV"}}, "failed": {"barrier for electrons": "an error in a change of 1.63 eV, against a bar of 0.50 and 1.60 for predicting no change"}}, "known_limit": "Against 12 measured cases on GaN and SiC, ten of this method's conduction edges were within about 0.8 eV, as often high as low. MgO's was about 3 eV too low, and that of an oxide of Al and Ti 1.5 eV too high. So a change in the barrier for electrons between insulators was no better than predicting none.", "caveats": ["By our own rule, a cell is partly crystallised if its cations' strongest Bragg peak is over half a perfect crystal's. Glassy ones have 0.15 to 0.4 of it, and some lie between.", "The hybrid's gaps of these glasses can miss those of real films by about 2 eV either way. Silica's is 9.9 eV against a measured 8.9 (Afanas'ev and Stesmans, 2000), and MgO's barriers on GaN are 2.3 eV for holes and 0.1 for electrons, against a measured 1.2 and 2.8 (Supardan and colleagues, 2019)."], "quench_ps": 13.8, "partly_crystallised": false, "density_g_cm3": 2.807, "optical_permittivity_zz": 2.602, "gap_ev": {"r2scan": 4.649, "hse06": 5.726, "dielectric_dependent_pbe0": 7.832, "dielectric_dependent_pbe0_with_vibrations": 7.635}, "cations": {"Al": {"anions_around": 4.489, "median_bond_angstrom": 1.815}, "B": {"anions_around": 3.0, "median_bond_angstrom": 1.378}}, "largest_force_left_ev_angstrom": 0.22, "structure_from_learned_potential": {"lattice_angstrom": [[11.386, 0.0, 0.0], [0.0, 11.386, 0.0], [0.0, 0.0, 11.386]], "sites_fractional": [["O", 0.0368, 0.662, 0.0447], ["O", 0.3303, 0.4176, 0.821], ["O", 0.508, 0.5369, 0.3891], ["O", 0.3389, 0.2946, 0.014], ["Al", 0.6583, 0.5988, 0.7823], ["O", 0.5805, 0.6184, 0.626], ["Al", 0.887, 0.4563, 0.7974], ["O", 0.9035, 0.4298, 0.9514], ["Al", 0.6546, 0.4641, 0.0446], ["O", 0.3818, 0.4425, 0.2176], ["O", 0.7862, 0.3273, 0.7967], ["O", 0.1338, 0.8367, 0.9872], ["Al", 0.4008, 0.7604, 0.0118], ["O", 0.3806, 0.9873, 0.0015], ["Al", 0.5262, 0.0682, 0.7139], ["O", 0.1713, 0.9493, 0.789], ["Al", 0.6989, 0.8922, 0.7182], ["Al", 0.305, 0.8644, 0.4965], ["Al", 0.2975, 0.4332, 0.6727], ["Al", 0.5688, 0.956, 0.4642], ["Al", 0.0725, 0.0516, 0.5162], ["B", 0.0006, 0.2744, 0.3973], ["Al", 0.0912, 0.2656, 0.6998], ["Al", 0.3949, 0.439, 0.3806], ["O", 0.6278, 0.017, 0.086], ["Al", 0.0558, 0.7291, 0.8998], ["Al", 0.3966, 0.8351, 0.2717], ["O", 0.711, 0.7577, 0.1513], ["Al", 0.0137, 0.3032, 0.1709], ["O", 0.1506, 0.4566, 0.9869], ["O", 0.045, 0.9915, 0.3688], ["Al", 0.9327, 0.9, 0.3024], ["O", 0.9677, 0.5973, 0.8318], ["O", 0.4856, 0.708, 0.2357], ["B", 0.1791, 0.7043, 0.3539], ["O", 0.2691, 0.785, 0.3598], ["Al", 0.0051, 0.7779, 0.5253], ["Al", 0.8373, 0.2861, 0.9575], ["O", 0.6694, 0.87, 0.3908], ["O", 0.5946, 0.9604, 0.6172], ["O", 0.5455, 0.813, 0.994], ["O", 0.1861, 0.5292, 0.6195], ["Al", 0.1434, 0.7554, 0.1229], ["Al", 0.6576, 0.1781, 0.0761], ["O", 0.5265, 0.196, 0.9807], ["O", 0.4324, 0.305, 0.4372], ["O", 0.7255, 0.3312, 0.0553], ["O", 0.3668, 0.1795, 0.2084], ["O", 0.166, 0.3322, 0.209], ["O", 0.2247, 0.9956, 0.5295], ["O", 0.956, 0.2393, 0.2948], ["Al", 0.6385, 0.6704, 0.2606], ["Al", 0.8658, 0.7036, 0.7284], ["O", 0.3766, 0.08, 0.7169], ["O", 0.3374, 0.8124, 0.8824], ["O", 0.5103, 0.405, 0.9956], ["O", 0.5521, 0.1087, 0.4291], ["O", 0.9816, 0.2342, 0.0376], ["O", 0.6729, 0.5896, 0.9484], ["B", 0.4719, 0.5792, 0.6609], ["O", 0.1595, 0.6355, 0.2528], ["Al", 0.6897, 0.7508, 0.9798], ["Al", 0.6558, 0.3445, 0.7091], ["Al", 0.5534, 0.2501, 0.5073], ["O", 0.7756, 0.1417, 0.9683], ["Al", 0.1509, 0.4237, 0.5102], ["O", 0.4423, 0.9787, 0.225], ["O", 0.5749, 0.4594, 0.7873], ["Al", 0.3008, 0.7334, 0.759], ["O", 0.426, 0.6235, 0.7686], ["O", 0.0249, 0.2037, 0.4899], ["O", 0.5778, 0.2118, 0.6638], ["O", 0.9596, 0.8115, 0.8066], ["O", 0.7031, 0.7522, 0.8121], ["O", 0.0673, 0.8574, 0.2232], ["O", 0.2192, 0.0049, 0.2503], ["B", 0.121, 0.9559, 0.278], ["O", 0.3045, 0.7899, 0.1331], ["Al", 0.1225, 0.4756, 0.2781], ["Al", 0.7342, 0.9144, 0.1338], ["Al", 0.0008, 0.9547, 0.7517], ["Al", 0.532, 0.9709, 0.9728], ["O", 0.4389, 0.8845, 0.4269], ["O", 0.7775, 0.7887, 0.6162], ["O", 0.191, 0.0695, 0.0244], ["Al", 0.4586, 0.5664, 0.1651], ["Al", 0.3111, 0.3137, 0.17], ["O", 0.093, 0.1131, 0.6688], ["Al", 0.3166, 0.0461, 0.1362], ["O", 0.9002, 0.7966, 0.4099], ["O", 0.4165, 0.4934, 0.6015], ["Al", 0.8262, 0.0112, 0.9042], ["O", 0.2411, 0.4678, 0.394], ["O", 0.0116, 0.9203, 0.5918], ["O", 0.1407, 0.2443, 0.8506], ["Al", 0.4993, 0.1217, 0.2759], ["Al", 0.2401, 0.9365, 0.9309], ["O", 0.0127, 0.4054, 0.7114], ["Al", 0.7571, 0.7726, 0.4643], ["O", 0.7844, 0.883, 0.9858], ["O", 0.6136, 0.5386, 0.1721], ["Al", 0.6184, 0.5331, 0.4912], ["O", 0.9794, 0.0451, 0.8848], ["O", 0.4165, 0.6027, 0.0134], ["B", 0.4633, 0.2914, 0.9944], ["O", 0.0364, 0.3966, 0.4102], ["Al", 0.4483, 0.5061, 0.885], ["O", 0.8375, 0.9738, 0.2205], ["O", 0.5941, 0.9907, 0.8313], ["O", 0.168, 0.6682, 0.8002], ["Al", 0.073, 0.5774, 0.7122], ["O", 0.3135, 0.7865, 0.6221], ["O", 0.707, 0.6358, 0.4046], ["Al", 0.2278, 0.3529, 0.9186], ["Al", 0.0151, 0.5099, 0.0274], ["O", 0.9771, 0.6637, 0.6223], ["O", 0.1102, 0.7011, 0.4471], ["O", 0.6473, 0.3852, 0.5495], ["Al", 0.2386, 0.0366, 0.6814], ["O", 0.2133, 0.3164, 0.612], ["O", 0.9972, 0.4602, 0.1764], ["O", 0.8207, 0.9823, 0.7521], ["O", 0.79, 0.5546, 0.7192], ["O", 0.6076, 0.2065, 0.2167], ["Al", 0.0752, 0.1398, 0.9557]]}, "structure_after_r2scan": {"lattice_angstrom": [[11.703, 0.007, -0.218], [0.007, 10.903, -0.263], [-0.218, -0.263, 11.453]], "sites_fractional": [["O", 0.0708, 0.6533, 0.0258], ["O", 0.3222, 0.4249, 0.8253], ["O", 0.4889, 0.5348, 0.3984], ["O", 0.3487, 0.2798, 0.0008], ["Al", 0.6586, 0.6, 0.784], ["O", 0.5731, 0.6092, 0.6254], ["Al", 0.8946, 0.456, 0.7992], ["O", 0.9296, 0.4308, 0.949], ["Al", 0.6482, 0.4744, 0.0523], ["O", 0.3625, 0.4556, 0.2121], ["O", 0.7898, 0.3295, 0.8032], ["O", 0.1278, 0.8536, 0.9685], ["Al", 0.4016, 0.7765, 0.0128], ["O", 0.3796, 0.9984, 0.0093], ["Al", 0.5399, 0.0688, 0.7112], ["O", 0.1887, 0.9965, 0.7945], ["Al", 0.6918, 0.8842, 0.7183], ["Al", 0.294, 0.864, 0.4931], ["Al", 0.2951, 0.4162, 0.6737], ["Al", 0.5689, 0.9486, 0.4588], ["Al", 0.0717, 0.0506, 0.5254], ["B", 0.0015, 0.2786, 0.3936], ["Al", 0.0815, 0.255, 0.7129], ["Al", 0.3919, 0.4197, 0.3685], ["O", 0.633, 0.0265, 0.0957], ["Al", 0.061, 0.7322, 0.8778], ["Al", 0.3908, 0.852, 0.2745], ["O", 0.7022, 0.7655, 0.1502], ["Al", 0.0038, 0.294, 0.1799], ["O", 0.18, 0.4235, 0.0322], ["O", 0.049, 0.9853, 0.3726], ["Al", 0.9392, 0.8892, 0.3004], ["O", 0.9764, 0.6, 0.812], ["O", 0.4795, 0.7241, 0.237], ["B", 0.1868, 0.7048, 0.3676], ["O", 0.2731, 0.7855, 0.3495], ["Al", 0.0082, 0.7697, 0.5193], ["Al", 0.84, 0.2928, 0.9617], ["O", 0.6583, 0.8415, 0.3838], ["O", 0.5983, 0.9514, 0.612], ["O", 0.5398, 0.8286, 0.9923], ["O", 0.1837, 0.5, 0.6062], ["Al", 0.1477, 0.7778, 0.0994], ["Al", 0.6625, 0.1908, 0.0847], ["O", 0.5342, 0.1852, 0.9781], ["O", 0.4582, 0.2816, 0.408], ["O", 0.7352, 0.3479, 0.0602], ["O", 0.3576, 0.2066, 0.204], ["O", 0.1516, 0.3098, 0.2213], ["O", 0.2182, 0.0024, 0.5385], ["O", 0.9402, 0.2367, 0.3007], ["Al", 0.6311, 0.6958, 0.267], ["Al", 0.8762, 0.6947, 0.7116], ["O", 0.397, 0.0881, 0.7062], ["O", 0.3276, 0.8147, 0.8846], ["O", 0.5124, 0.402, 0.992], ["O", 0.5813, 0.1025, 0.4216], ["O", 0.9738, 0.2291, 0.0429], ["O", 0.67, 0.5931, 0.9514], ["B", 0.4733, 0.5591, 0.6617], ["O", 0.153, 0.6161, 0.291], ["Al", 0.6776, 0.7596, 0.9794], ["Al", 0.6647, 0.3475, 0.7092], ["Al", 0.572, 0.2438, 0.5047], ["O", 0.7726, 0.1465, 0.9745], ["Al", 0.1543, 0.3616, 0.5082], ["O", 0.4348, 0.0004, 0.2362], ["O", 0.5738, 0.4586, 0.7866], ["Al", 0.3041, 0.7329, 0.7554], ["O", 0.4219, 0.6211, 0.7612], ["O", 0.0658, 0.2131, 0.4734], ["O", 0.5929, 0.2097, 0.6597], ["O", 0.9605, 0.8169, 0.7875], ["O", 0.682, 0.7581, 0.8129], ["O", 0.0689, 0.8559, 0.2149], ["O", 0.2153, 0.0129, 0.2544], ["B", 0.1215, 0.9594, 0.2793], ["O", 0.2989, 0.801, 0.1271], ["Al", 0.1213, 0.4595, 0.2987], ["Al", 0.7386, 0.9228, 0.1369], ["Al", 0.9664, 0.9748, 0.7335], ["Al", 0.5307, 0.9982, 0.9758], ["O", 0.4293, 0.8938, 0.4344], ["O", 0.7771, 0.7784, 0.6141], ["O", 0.1884, 0.0817, 0.0348], ["Al", 0.4508, 0.5745, 0.1675], ["Al", 0.2802, 0.3301, 0.1463], ["O", 0.019, 0.1184, 0.6644], ["Al", 0.3128, 0.061, 0.1454], ["O", 0.902, 0.781, 0.4022], ["O", 0.4175, 0.4621, 0.6087], ["Al", 0.8224, 0.0114, 0.9072], ["O", 0.2467, 0.4143, 0.403], ["O", 0.0019, 0.916, 0.5846], ["O", 0.129, 0.246, 0.8601], ["Al", 0.4913, 0.16, 0.2856], ["Al", 0.2426, 0.9541, 0.9307], ["O", 0.0094, 0.3991, 0.7065], ["Al", 0.7629, 0.7581, 0.4617], ["O", 0.7851, 0.8839, 0.9898], ["O", 0.6008, 0.5484, 0.1783], ["Al", 0.6109, 0.5292, 0.4851], ["O", 0.97, 0.0451, 0.8838], ["O", 0.4177, 0.6103, 0.0121], ["B", 0.4669, 0.283, 0.9924], ["O", 0.0317, 0.4047, 0.4144], ["Al", 0.4496, 0.5084, 0.8852], ["O", 0.8422, 0.9734, 0.2325], ["O", 0.5947, 0.9936, 0.833], ["O", 0.1679, 0.6708, 0.7732], ["Al", 0.0729, 0.5612, 0.6895], ["O", 0.3196, 0.8328, 0.6427], ["O", 0.7024, 0.6198, 0.4016], ["Al", 0.2376, 0.3424, 0.9163], ["Al", 0.0413, 0.4973, 0.0424], ["O", 0.9738, 0.6448, 0.5987], ["O", 0.1456, 0.74, 0.4747], ["O", 0.6529, 0.3842, 0.5486], ["Al", 0.2813, 0.9976, 0.6834], ["O", 0.2122, 0.2827, 0.6368], ["O", 0.0015, 0.4592, 0.1828], ["O", 0.8076, 0.9851, 0.7525], ["O", 0.7887, 0.5531, 0.7261], ["O", 0.5963, 0.2353, 0.2124], ["Al", 0.0698, 0.1374, 0.959]]}, "run_times": ["r²SCAN and HSE06 on the channel's crystal in our DFT code (4 atoms): 11 s on 16 vCPUs (Intel Xeon).", "melt and quench of the insulator on the channel with PET-MAD, 10 runs (307 atoms): 722 to 2,619 s each on 16 vCPUs (AMD EPYC, Intel Xeon).", "r²SCAN relaxation of the stack in our DFT code, 10 runs (397 atoms): 293 to 1,126 s each on 16 vCPUs (AMD EPYC, Intel Xeon).", "melt, quench and vibrations of the glass with PET-MAD, on its energy's gradient, 6 runs (125 atoms): 2,302 to 2,763 s each on 4 vCPUs (Intel Xeon).", "r²SCAN relaxation of the glass in our DFT code, 6 runs (125 atoms): 139 to 656 s each on 16 vCPUs (AMD EPYC).", "levels of the glass in our DFT code, once with HSE06 and twice with dielectric-dependent PBE0, 6 runs (125 atoms): 129 to 188 s each on 16 vCPUs (AMD EPYC)."]}